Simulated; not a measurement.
{"formula": "EuYb2SbBr3", "space_group": "P4/mmm", "property": "magnetic ordering temperature, exchange couplings and magnons", "method": {"name": "r²SCAN+U (U = 5.4 eV on Eu) linear response, with a classical Monte Carlo", "program": "The DFT code and UppASD 6.0.2"}, "notes": ["These values belong to the calculated collinear order, which may well not be the real one, and another order would have others.", "The spins are turned slightly, with all the electrons free to relax, and the energy is mapped on E = −Σ J e·e over pairs of unit vectors, so a positive J favours parallel spins.", "The model leaves out anisotropy, which can hold a collinear order against a small gain.", "The Curie–Weiss temperature is much rougher than an ordering temperature, and can have the wrong sign where couplings compete.", "A coupling's neighbours are the number of such pairs that an atom of its first site has, on average.", "The values leave out spin–orbit coupling.", "The remaining notes are on the crystal's structure and ground state.", "r²SCAN can make the volume of a compound of divalent Eu 5% too small. r²SCAN binds trivalent Yb too weakly, by about 0.6 eV for each Yb atom beyond its usual error, and divalent YbCl₂ by 0.4, in our tests against measurement."], "caution": "Some of these results are doubtful; see the notes after them.", "values": {"curie_temperature_K": null, "mean_field_temperature_K": null, "curie_weiss_temperature_K": -16, "model_keeps_the_order": false, "magnon_bandwidth_meV": null, "mean_spins_with_what_they_induce_μB": {"Eu": 7.01}, "chief_couplings": [{"pair": "Eu–Eu", "distance_Å": 6.05, "neighbours": 4, "J_meV": -0.05}, {"pair": "Eu–Eu", "distance_Å": 6.16, "neighbours": 2, "J_meV": -2.31}, {"pair": "Eu–Eu", "distance_Å": 8.63, "neighbours": 8, "J_meV": 0.05}]}, "structure": {"cell": {"a": 6.049, "c": 6.157}, "sites": [["Eu", "1a", 0, 0, 0], ["Yb", "2e", 0, 0.5, 0.5], ["Sb", "1b", 0, 0, 0.5], ["Br", "1d", 0.5, 0.5, 0.5], ["Br", "2f", 0, 0.5, 0]], "relaxed_in": "r²SCAN+rVV10", "starting_structure": "a calculated one from the Open Quantum Materials Database"}, "ground_state": {"method": "r²SCAN+rVV10", "program": "dft", "energy_above_hull_meV_per_atom": 57, "magnetic_order": "ferromagnetic", "kind_of_order_is_decided_in_this_method": false}, "notes_on_the_results": {"notes": ["An oxide or a halide without a gap is often a false metal, whose couplings can be far from the real crystal's.", "Europium's couplings are weak, so they can be sensitive to the PAW data, to the U, and to the orbitals on which that acts, which here are orthogonalised pseudo-atomic ones.", "In this calculation it is a metal.", "All of one atom's couplings add up to: Eu −4.21 meV. The model fades them out between 12 and 24 Å, and each sum is of the faded ones, though the chief couplings are given whole.", "Cooled in UppASD, the model ends in another collinear order, 4.6 meV per spin below this order. In that state the Eu–Eu pairs at 6.05 Å that are parallel in this order have a mean cosine of −1.00, and the Eu–Eu pairs at 6.16 Å that are parallel in this order have a mean cosine of −1.00.", "In a classical Monte Carlo (UppASD) the cooled state orders at 7.9 K, against 20 K in mean field. Since that state isn't the collinear order that was calculated, neither of its temperatures is given as a value. Couplings from small turns may not hold so far from the calculated order, so they suggest only that turning some spins would lower it.", "The response is on a k-mesh of 384 points, with a smearing of 0.1 eV.", "A metal's distant couplings converge slowly. In our test on 142 metals of up to 16 atoms, by the force theorem, a k-mesh 1.5 times as fine, with the couplings faded out by 36 Å, changed the mean-field temperature by a median 1%. It changed those stiffnesses and magnon speeds that we would give as values by a median 3%, and one in ten by over 14%, and it reversed the order's stability against small turns in 9 of the metals.", "The remaining notes are on the crystal's structure and ground state.", "The magnetic order is undecided, since the lowest states are too close to rank with confidence.", "r²SCAN puts europium's and ytterbium's filled 4f states too high, which often closes a gap, and then makes its magnetic order unreliable. In that functional the crystal's electrons nearly fill whole bands, so the real one may well be a semiconductor.", "r²SCAN+rVV10 can choose the wrong magnetic order in a metal."]}, "run_times": {"this_property": ["r²SCAN+U single point (7 atoms, 5×5×5 k-mesh, spin-polarised, light settings): 38 s on 4 vCPUs (Intel Xeon).", "r²SCAN+U single point with exchange couplings (7 atoms, 384 k-points, spin-polarised): 9.3 min on 8 vCPUs (Intel Xeon).", "UppASD, classical Heisenberg Monte Carlo temperature scan with the model's ground state (1 spin and 125 couplings per cell, supercells of some thousands of spins): 2.4 min on 2 vCPUs (AMD EPYC).", "Together these used 82 vCPU-minutes."]}}